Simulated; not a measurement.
{"formula": "Rb5AuAs2", "space_group": "P6_3/mmc", "property": "orbital make-up of the electronic states", "method": {"name": "r²SCAN+rVV10, with Löwdin's projections of the states", "program": "our DFT code", "known_error": "In our tests on 61 crystals, our DFT code and VASP agreed within 0.05 eV on a centre and 1 point on a share nine times in ten, but another choice of orbitals often changes a share by 10 to 60% of itself, and typically moves a centre by 0.1 eV, or by 0.3 for an early metal's d and 0.7 for a metal's p."}, "notes": ["Our DFT code projects the states on free atoms' orbitals, made orthogonal by Löwdin's method, and our own script averages over energy, so counts and shares are approximate.", "A shell's centre is the mean energy of the middle 80% of its filled states, over all its element's atoms, and its marks are the means around their 10% and 90% points. Its count includes its share of the bonds, so a formally empty shell has one too.", "Energies are from the valence-band top, and states are counted down to −12 eV, or −17 for Rb 4p, As 4s and As 4p. A shell may have gaps between its marks, so its centre is a mean and needn't be a level. Weight in a distant band can pull a mark far out, and the centre too.", "The shares of the highest filled and the lowest empty state are means over any states that are degenerate with them. Those within 0.3 eV can differ, since a flatter band nearby can outweigh that state.", "These states are calculated without spin–orbit coupling, which would split Au 5d and Rb 4p."], "caution": "Some of these results are doubtful; see the notes after them.", "values": {"filled_shells": {"Rb 4p": {"electrons_per_atom": 6.0, "centre_eV": -12.51, "lower_mark_eV": -12.9, "upper_mark_eV": -12.2}, "Au 5d": {"electrons_per_atom": 9.7, "centre_eV": -3.97, "lower_mark_eV": -4.3, "upper_mark_eV": -3.4}, "As 4s": {"electrons_per_atom": 1.8, "centre_eV": -9.47, "lower_mark_eV": -10.0, "upper_mark_eV": -7.3}, "As 4p": {"electrons_per_atom": 4.6, "centre_eV": -1.04, "lower_mark_eV": -3.4, "upper_mark_eV": -0.2}}, "shares_within_0.3_eV_of_the_valence_band_top_percent": {"As 4p": 82, "Au 5d": 8, "the rest": 10}, "shares_within_0.3_eV_of_the_conduction_band_bottom_percent": {"As 4s": 16, "As 4p": 9, "Au 5d": 4, "the rest": 71}, "shares_of_the_highest_filled_state_percent": {"As 4p": 87, "Au 5d": 8, "the rest": 6}, "shares_of_the_lowest_empty_state_percent": {"As 4s": 19, "Au 5d": 4, "As 4p": 1, "the rest": 76}}, "structure": {"cell": {"a": 5.927, "c": 19.702}, "sites": [["Rb", "2c", "1/3", "2/3", 0.25], ["Rb", "4e", 0, 0, 0.1512], ["Rb", "4f", "1/3", "2/3", 0.0492], ["Au", "2d", "1/3", "2/3", 0.75], ["As", "4f", "1/3", "2/3", 0.6236]], "relaxed_in": "r²SCAN+rVV10", "starting_structure": "a calculated one, made by putting other elements into a structure from the Materials Project or the Crystallography Open Database and relaxing it with the learned potential PET-OMat"}, "ground_state": {"method": "r²SCAN+rVV10", "program": "our DFT code", "energy_above_hull_meV_per_atom": 0, "magnetic_order": "none"}, "notes_on_the_results": {"notes": ["The highest energy at which Rb 4p holds most of the states is −12.16 eV, and the next band begins 2.15 eV above that.", "The rest of the states lies in shells that aren't named, such as most elements' outer s, or in no orbital, as between the atoms. At the conduction-band bottom it is so large that the named shells are a poor description. Most metals' empty p shells aren't projected on, so their neighbours' counts and shares take in part of that weight.", "The remaining notes are on the crystal's structure and ground state.", "In r²SCAN+rVV10, a gap as narrow as this crystal's is often half the real one, or less."]}, "run_times": {"this_property": ["Our DFT code, r²SCAN+rVV10 single point with density of states (16 atoms, 108 k-points, 363-point k-mesh for the density of states): 26 s on 16 vCPUs (Intel Xeon)."]}}